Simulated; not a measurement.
{"case": "Mg in place of Ga at the interface of Pt(311) on GaN(10-10)", "method": "The results below are calculated by density functional theory, and not measured. Each follows the name of its functional. The learned potential PET-MAD relaxed 81 starting structures. From its lowest, undistorted sites and displacements of the best, r²SCAN in our DFT code (PAW, 500 eV, Gaussian smearing of 0.1 eV) relaxed 18 to 0.02 eV/Å on a shifted 4×3 k-mesh, and gave the listed sites' values on 7×5. The slab has a dipole correction. Its two ends are held, at the distance that PET-MAD's relaxation or else the clean cell gave, unless r²SCAN's stress across it was over 0.3 GPa and so reset that. HSE06, also in our DFT code, ran on the whole cell at r²SCAN's structures. Its value is its difference from r²SCAN on 4×3, added to r²SCAN's. Taking that on 2×2 instead moves the energies and shifts that are given by up to 0.05 eV. For 4 of HSE06's sites our DFT code warned that a state with a gap or unpaired electrons might lie lower, which wasn't pursued. Band edges are the bulk crystal's in the same functional, placed in the cell by the potential at its atoms. For the lower density, only each region's lowest site, and any undistorted rival of a distorted one, were relaxed again by r²SCAN in a wider cell, with spin where they had it and values on 3×3. The meshes leave a change of under about 0.03 eV between the densities unresolved. A site has spin only where a moment is given. Nothing has spin–orbit coupling.", "check_against_measurements": "Too few measurements were found to check this method on compounds: r²SCAN missed 5 measured shifts of the barrier, all but one by hydrogen at an unknown density, by 0.06 eV (root mean square), against 0.14 eV for guessing no change. At contacts on Si and Ge the same method failed its checks of both segregation energies and shifts. No measurement tested a segregation or partition energy at a contact on a compound, which site is lowest, the barriers themselves, or any value in HSE06 or at the lower density.", "numerical_checks": "In 24 cases at contacts, r²SCAN single points in VASP came within 0.08 eV of our DFT code's for one segregation energy each and any shift, and a finer k-mesh moved those by up to 0.04 eV. A longer search found no lower site for that energy but for a form of Se in Si that only a dense sheet can take. A slab thinner by a fifth moved four dopants' energies at one contact by up to 0.07 eV from the semiconductor's interior and 0.13 eV from the metal's.", "limits": "This is one ordered interface at 0 K, with one dopant atom in each cell. It has no steps, dislocations, vacancies, clusters or second phases, which can dominate a real sample, and nothing tests whether so much of the dopant would dissolve.", "interface": "Calculated figures here are r²SCAN's, unless another method is named. Pt (fcc, space group Fm-3m, with a = 3.94 Å before straining) is laid with its (311) face on GaN(10-10), and its [1 −2 −1] direction along the semiconductor's [1 −2 1 0]. The semiconductor has r²SCAN's own lattice, and the contact is strained to fit it, by −1.1% along that direction and −2.8% across it. That leaves it under a mean compression of 3.6 GPa, which a relaxed film lacks. That stress raises a dopant's energy inside the contact by about 0.11 eV for each 5 Å³ that it adds, and does the opposite for one that shrinks the crystal. This orientation was picked because it fits a small cell, and needn't be the one in which a real film grows. The GaN ends in a plane of 3 Ga and 3 N. The next plane has 1 Pt, and the one over it 4 Pt. At the interface, 1 Pt lies off the contact's own sites, and is counted with it. The bonds from the semiconductor to the contact, up to 1.2 times the sum of the covalent radii, are 4 Ga–Pt of 2.41 to 2.87 Å and 3 N–Pt of 2.08 to 2.10 Å. The contact lacks 1 Pt, whose site 2.3 Å over the boundary is empty. The slab has 23 Å of the semiconductor under 15 Å of the contact. The contact's far face is held on the strained crystal's sites, and is bare. Hydrogen closes every bond of the semiconductor's far face. The learned potential PET-MAD searched over where the contact begins and how the two lie, with single atoms of Pt added or removed, and r²SCAN relaxed 10 of its lowest structures. The lowest of those was taken. Short anneals with that potential then found no lower arrangement of the same atoms. The search may have missed a lower structure, and kept only abrupt ones, so any mixing or further reaction of the two crystals is left out. The structure wasn't compared with a measured one.", "definitions": "The segregation energy is that of the cell with Mg on the lowest site found at the interface, less that with it on the lowest found in one side's interior, both in place of Ga. It is negative where the dopant prefers the interface, which reaches from about 4.0 Å under the boundary to 4.1 Å over it. The boundary is the height at which GaN, below, meets Pt. The energies in sites count from that lowest site at the interface. Every cell is neutral and has one dopant, so in an interior too the dopants form a sheet. Its carriers can pass to the other side, 1 to 2 nm away, so that reference isn't a bulk crystal's at a set Fermi level. The shift is the doped cell's barrier for electrons less the clean cell's, from the electrostatic potential at the deep atoms of each side, so that it includes any band bending in the first 1 to 2 nm. The barrier for holes changes by as much the other way. A barrier lies between the Fermi level and a band edge of bulk GaN, and is negative where the Fermi level is in that band. It wasn't tried in place of N or Pt or as an interstitial, where it may lie lower.", "warnings": ["Some of these results are doubtful; see the notes after them."], "dopant_density_in_1e14_per_cm2": 2.02, "segregation_energy_eV": {"from the interior of GaN": {"r2SCAN": -1.33, "HSE06": -1.76}}, "electron_barrier_shift_eV": {"r2SCAN": 0.31, "HSE06": 0.39}, "lowest_site_at_the_interface": {"relaxed_in": "r2SCAN", "place": "the first atomic layer of GaN", "sort": "in place of Ga", "height_over_the_boundary_A": -0.8, "neighbours": "3 N at 2.04 to 2.08 Å and 2 Pt at 2.83 to 2.99 Å", "replaces_atom": 103, "largest_move_of_another_atom_A": 0.6}, "barriers_eV": {"r2SCAN": {"clean": {"for electrons": 1.44, "for holes": 0.92}, "doped": {"for electrons": 1.75, "for holes": 0.61}}, "HSE06": {"clean": {"for electrons": 1.94, "for holes": 1.25}, "doped": {"for electrons": 2.33, "for holes": 0.86}}}, "at_a_lower_density_in_r2SCAN": {"dopant_density_in_1e14_per_cm2": 0.67, "segregation_energy_eV": {"from the interior of GaN": null}, "electron_barrier_shift_eV": 0.12, "neighbours_at_the_interface": "3 N at 2.04 to 2.07 Å and 4 Pt at 2.83 to 3.08 Å"}, "sites": [{"relaxed_in": "r2SCAN", "place": "the interior of GaN", "sort": "in place of Ga", "height_over_the_boundary_A": -12.9, "neighbours": "4 N at 2.03 to 2.05 Å", "replaces_atom": 55, "counts_as_the_interface": false, "energy_eV": {"r2SCAN": 1.33, "HSE06": 1.76}, "raises_the_upper_ends_levels_against_the_lowers_by_eV": {"r2SCAN": -0.92}}, {"relaxed_in": "r2SCAN", "place": "the sixth atomic layer of GaN", "sort": "in place of Ga", "height_over_the_boundary_A": -7.4, "neighbours": "4 N at 2.03 to 2.05 Å", "replaces_atom": 63, "counts_as_the_interface": false, "energy_eV": {"r2SCAN": 1.16}, "raises_the_upper_ends_levels_against_the_lowers_by_eV": {"r2SCAN": -0.87}}, {"relaxed_in": "r2SCAN", "place": "the third atomic layer of GaN", "sort": "in place of Ga", "height_over_the_boundary_A": -3.7, "neighbours": "4 N at 2.01 to 2.12 Å", "replaces_atom": 99, "counts_as_the_interface": true, "energy_eV": {"r2SCAN": 0.76, "HSE06": 0.97}, "electron_barrier_shift_eV": {"r2SCAN": 0.86, "HSE06": 1.21}}, {"relaxed_in": "r2SCAN", "place": "the second atomic layer of GaN", "sort": "in place of Ga", "height_over_the_boundary_A": -1.9, "neighbours": "4 N at 2.03 to 2.06 Å", "replaces_atom": 91, "counts_as_the_interface": true, "energy_eV": {"r2SCAN": 0.58}, "electron_barrier_shift_eV": {"r2SCAN": 0.55}}, {"relaxed_in": "r2SCAN", "place": "the second atomic layer of GaN", "sort": "in place of Ga", "height_over_the_boundary_A": -1.7, "neighbours": "4 N at 2.04 to 2.09 Å", "replaces_atom": 111, "counts_as_the_interface": true, "energy_eV": {"r2SCAN": 0.37}, "electron_barrier_shift_eV": {"r2SCAN": 0.58}}, {"relaxed_in": "r2SCAN", "place": "the first atomic layer of GaN", "sort": "in place of Ga", "height_over_the_boundary_A": -0.9, "neighbours": "3 N at 2.02 to 2.06 Å and 4 Pt at 2.83 to 3.10 Å", "replaces_atom": 93, "counts_as_the_interface": true, "energy_eV": {"r2SCAN": 0.03, "HSE06": 0.1}, "electron_barrier_shift_eV": {"r2SCAN": 0.34, "HSE06": 0.42}}, {"relaxed_in": "r2SCAN", "place": "the first atomic layer of GaN", "sort": "in place of Ga", "height_over_the_boundary_A": -0.8, "neighbours": "3 N at 2.04 to 2.08 Å and 2 Pt at 2.83 to 2.99 Å", "replaces_atom": 103, "largest_move_of_another_atom_A": 0.6, "counts_as_the_interface": true, "energy_eV": {"r2SCAN": 0.0, "HSE06": 0.0}, "electron_barrier_shift_eV": {"r2SCAN": 0.31, "HSE06": 0.39}}], "change_in_an_electrons_potential_energy": {"about": "In r²SCAN, with the dopant on that lowest site: the median over the other atoms in slices of 4 Å, against the deep atoms of GaN.", "height_over_the_boundary_A": [-24, -22, -18, -14, -10, -6, -2, 2, 6, 10, 14], "eV": [0.0, 0.0, 0.0, 0.0, 0.0, 0.01, -0.07, -0.3, -0.32, -0.31, -0.31]}, "why_null": ["For the lower density's energy from GaN: a run gave no sound result."], "structures": {"about": "Cartesian positions in Å, both relaxed in r²SCAN. The doped one has the lowest site at the interface, and began from PET-MAD's relaxed structure. Atoms count from 1.", "cell": [[3.1829, 5.1839, 0.0], [-6.3657, 5.1839, 0.0], [0.0, 0.0, 54.2164]], "boundary_z": 32.01, "held_atoms": [1, 2, 3, 4, 17, 18, 19, 20, 33, 34, 35, 36, 49, 50, 51, 52, 53, 54, 141, 142, 149, 150, 157, 158, 165, 166], "clean": ["Ga 0.003 0.055 7.989", "N -3.180 8.450 8.123", "Ga -4.771 7.757 9.000", "N -4.771 5.823 8.976", "Ga -4.773 5.187 10.806", "N -1.590 8.416 10.818", "Ga -3.182 7.775 11.741", "N -3.182 5.823 11.734", "Ga -3.183 5.186 13.571", "N -3.183 3.232 13.575", "Ga -1.592 7.777 14.494", "N -1.592 5.824 14.492", "Ga -1.594 5.186 16.330", "N -1.594 3.233 16.331", "Ga -3.186 2.594 17.249", "N -0.002 5.825 17.249", "Ga 0.003 5.239 7.989", "N 0.003 3.266 8.123", "Ga -1.588 2.573 9.001", "N 1.595 5.823 8.976", "Ga 1.593 5.187 10.806", "N 1.593 3.232 10.818", "Ga 0.001 2.591 11.741", "N 0.001 0.639 11.734", "Ga -6.366 5.186 13.571", "N -3.183 8.416 13.575", "Ga -4.775 7.777 14.494", "N -4.775 5.824 14.492", "Ga -4.776 5.186 16.330", "N -1.594 8.417 16.331", "Ga -3.185 7.778 17.250", "N -3.185 5.825 17.249", "Ga -3.180 5.239 7.989", "N -3.180 3.266 8.123", "Ga -1.588 7.757 9.000", "N -1.588 5.823 8.976", "Ga -1.590 5.187 10.806", "N -1.590 3.232 10.818", "Ga -3.182 2.591 11.741", "N 0.001 5.823 11.734", "Ga 0.000 5.186 13.571", "N -0.001 3.233 13.575", "Ga -1.592 2.593 14.494", "N 1.591 5.824 14.492", "Ga 1.589 5.186 16.330", "N 1.589 3.233 16.331", "Ga -0.002 2.594 17.249", "N -0.002 0.641 17.249", "H 0.003 0.512 6.500", "H -3.180 8.093 7.168", "H 0.004 5.696 6.500", "H 0.003 2.909 7.168", "H -3.180 5.697 6.500", "H -3.180 2.909 7.168", "Ga -0.004 5.186 19.086", "N -0.004 3.233 19.086", "Ga -1.596 2.594 20.004", "N 1.587 5.825 20.005", "Ga 1.585 5.186 21.843", "N 1.585 3.233 21.843", "Ga -0.008 2.594 22.761", "N -0.009 0.641 22.765", "Ga 3.170 5.188 24.605", "N -3.191 8.418 24.598", "Ga -3.187 5.186 19.088", "N -3.187 3.233 19.087", "Ga -1.595 7.779 20.006", "N -1.595 5.826 20.006", "Ga -1.596 5.187 21.843", "N -1.597 3.234 21.841", "Ga -3.186 2.595 22.762", "N -0.005 5.826 22.762", "Ga -0.007 5.187 24.600", "N -0.011 3.234 24.596", "Ga -6.369 5.186 19.087", "N -3.187 8.417 19.087", "Ga -4.779 7.778 20.006", "N -4.778 5.825 20.008", "Ga -4.780 5.187 21.847", "N -1.596 8.418 21.845", "Ga -3.189 7.779 22.761", "N -3.186 5.826 22.764", "Ga -3.186 5.187 24.603", "N -3.184 3.234 24.599", "Ga 1.579 2.598 25.512", "N -4.782 5.829 25.510", "Ga -4.785 5.186 27.345", "N -1.593 8.418 27.337", "Ga -3.191 7.770 28.231", "N -3.190 5.826 28.246", "Ga -3.184 5.212 30.094", "N -3.186 3.259 30.089", "Ga -1.627 7.899 31.062", "N -1.657 5.940 31.061", "Ga -1.595 2.595 25.527", "N 1.576 5.827 25.530", "Ga 1.567 5.197 27.377", "N 1.577 3.245 27.344", "Ga 0.008 2.612 28.294", "N -0.010 0.662 28.254", "Ga -3.205 10.353 30.075", "N -3.207 8.422 30.034", "Ga -4.743 7.758 31.079", "N -4.803 5.825 30.945", "Ga -1.595 7.776 25.508", "N -1.592 5.822 25.527", "Ga -1.588 5.181 27.370", "N -1.593 3.229 27.372", "Ga -0.017 7.768 28.272", "N -0.019 5.814 28.350", "Ga -0.033 5.197 30.253", "N 0.025 3.252 30.167", "Ga -1.600 2.587 30.979", "N 1.622 5.834 31.016", "Pt 2.011 5.573 33.048", "Pt 0.577 2.207 34.222", "Pt 2.153 4.237 35.492", "Pt -5.792 6.114 36.656", "Pt -4.216 8.026 37.919", "Pt -1.785 3.054 33.333", "Pt -0.183 4.943 34.361", "Pt -1.847 1.635 35.580", "Pt -0.261 3.526 36.775", "Pt 1.338 5.441 37.948", "Pt -2.341 5.676 33.024", "Pt -1.047 7.704 34.253", "Pt -2.661 4.301 35.515", "Pt -1.091 6.170 36.737", "Pt -2.664 2.859 37.962", "Pt -4.751 4.704 32.700", "Pt -3.456 6.788 35.441", "Pt -1.843 8.773 36.655", "Pt -3.439 5.450 37.940", "Pt -3.514 8.194 33.199", "Pt -5.812 4.751 39.122", "Pt -4.232 6.637 40.386", "Pt -2.640 8.533 41.590", "Pt -4.232 5.237 42.849", "Pt -2.639 7.140 44.046", "Pt -4.255 3.844 45.312", "Pt -2.698 5.725 46.494", "Pt -1.103 7.622 47.716", "Pt -0.257 2.157 39.173", "Pt 1.342 4.051 40.374", "Pt -0.246 0.752 41.588", "Pt 1.346 2.649 42.826", "Pt -3.428 9.728 44.034", "Pt -5.047 6.437 45.300", "Pt -3.494 8.317 46.494", "Pt -5.081 5.030 47.716", "Pt -1.063 4.747 39.201", "Pt 0.533 6.641 40.410", "Pt -1.051 3.346 41.629", "Pt 0.549 5.241 42.846", "Pt -1.037 1.950 44.044", "Pt 0.526 3.844 45.300", "Pt 2.076 5.725 46.494", "Pt 0.489 2.438 47.716", "Pt -1.850 7.338 39.165", "Pt -3.448 4.044 40.408", "Pt -1.849 5.941 41.624", "Pt -0.257 7.830 42.865", "Pt -1.843 4.544 44.053", "Pt -0.274 6.433 45.310", "Pt -1.902 3.133 46.494", "Pt -0.307 5.030 47.716"], "doped": ["Ga 0.003 0.055 7.970", "N -3.180 8.450 8.104", "Ga -4.771 7.757 8.981", "N -4.771 5.823 8.957", "Ga -4.792 5.185 10.785", "N -1.611 8.415 10.798", "Ga -3.204 7.772 11.719", "N -3.202 5.820 11.712", "Ga -3.221 5.182 13.548", "N -3.224 3.228 13.552", "Ga -1.634 7.772 14.470", "N -1.631 5.819 14.468", "Ga -1.650 5.179 16.304", "N -1.653 3.226 16.306", "Ga -3.246 2.586 17.223", "N -0.060 5.817 17.223", "Ga 0.003 5.239 7.970", "N 0.003 3.266 8.104", "Ga -1.588 2.573 8.982", "N 1.595 5.823 8.957", "Ga 1.574 5.185 10.785", "N 1.572 3.231 10.798", "Ga -0.021 2.588 11.719", "N -0.019 0.637 11.712", "Ga -6.404 5.182 13.548", "N -3.224 8.412 13.552", "Ga -4.817 7.772 14.470", "N -4.814 5.819 14.468", "Ga -4.833 5.179 16.304", "N -1.653 8.410 16.306", "Ga -3.246 7.770 17.223", "N -3.244 5.817 17.223", "Ga -3.180 5.239 7.970", "N -3.180 3.266 8.104", "Ga -1.588 7.757 8.981", "N -1.588 5.823 8.957", "Ga -1.609 5.186 10.785", "N -1.611 3.231 10.798", "Ga -3.204 2.588 11.719", "N -0.019 5.821 11.712", "Ga -0.038 5.182 13.548", "N -0.041 3.228 13.552", "Ga -1.634 2.588 14.470", "N 1.552 5.819 14.468", "Ga 1.533 5.179 16.304", "N 1.530 3.226 16.305", "Ga -0.063 2.586 17.223", "N -0.061 0.633 17.223", "H 0.003 0.512 6.481", "H -3.180 8.093 7.149", "H 0.004 5.696 6.481", "H 0.003 2.909 7.149", "H -3.180 5.697 6.481", "H -3.180 2.909 7.149", "Ga -0.080 5.177 19.059", "N -0.083 3.224 19.059", "Ga -1.676 2.584 19.976", "N 1.510 5.815 19.979", "Ga 1.490 5.174 21.816", "N 1.486 3.221 21.815", "Ga -0.108 2.582 22.733", "N -0.104 0.629 22.737", "Ga 3.058 5.174 24.576", "N -3.309 8.404 24.569", "Ga -3.263 5.177 19.060", "N -3.266 3.224 19.059", "Ga -1.676 7.768 19.977", "N -1.673 5.815 19.978", "Ga -1.692 5.175 21.815", "N -1.695 3.222 21.813", "Ga -3.287 2.582 22.731", "N -0.103 5.813 22.736", "Ga -0.121 5.172 24.575", "N -0.129 3.220 24.570", "Ga -6.446 5.177 19.060", "N -3.266 8.408 19.060", "Ga -4.859 7.768 19.978", "N -4.856 5.815 19.980", "Ga -4.875 5.175 21.818", "N -1.696 8.406 21.814", "Ga -3.289 7.767 22.732", "N -3.284 5.814 22.736", "Ga -3.301 5.172 24.574", "N -3.306 3.220 24.566", "Ga 1.462 2.583 25.486", "N -4.895 5.813 25.487", "Ga -4.916 5.165 27.319", "N -1.736 8.397 27.310", "Ga -3.338 7.754 28.229", "N -3.328 5.797 28.251", "Ga -3.340 5.158 30.093", "N -3.379 3.209 30.109", "Ga -1.828 7.790 30.967", "N -1.786 5.853 31.023", "Ga -1.721 2.582 25.493", "N 1.463 5.812 25.501", "Ga 1.446 5.180 27.346", "N 1.442 3.228 27.317", "Ga -0.139 2.599 28.260", "N -0.133 0.647 28.233", "Ga -3.320 10.326 30.049", "N -3.336 8.423 30.010", "Mg -4.947 7.858 31.153", "N -4.931 5.790 30.968", "Ga -1.716 7.761 25.480", "N -1.711 5.808 25.502", "Ga -1.725 5.166 27.345", "N -1.745 3.216 27.332", "Ga -0.161 7.759 28.243", "N -0.145 5.811 28.303", "Ga -0.182 5.147 30.172", "N -0.214 3.246 30.075", "Ga -1.762 2.546 30.906", "N 1.474 5.789 30.982", "Pt 1.973 5.555 32.979", "Pt 0.848 2.400 34.076", "Pt 2.335 4.282 35.457", "Pt -5.637 6.137 36.598", "Pt -4.092 8.020 37.892", "Pt -1.617 3.032 33.291", "Pt -0.088 4.917 34.393", "Pt -1.675 1.645 35.570", "Pt -0.113 3.517 36.761", "Pt 1.465 5.437 37.933", "Pt -2.289 5.623 33.027", "Pt -0.802 7.558 34.286", "Pt -2.552 4.280 35.505", "Pt -0.964 6.143 36.764", "Pt -2.560 2.855 37.961", "Pt -4.879 5.334 32.895", "Pt -3.295 6.803 35.404", "Pt -1.717 8.764 36.643", "Pt -3.338 5.446 37.925", "Pt -3.047 8.328 33.193", "Pt -5.712 4.743 39.113", "Pt -4.153 6.631 40.380", "Pt -2.581 8.528 41.597", "Pt -4.191 5.235 42.851", "Pt -2.611 7.138 44.049", "Pt -4.242 3.844 45.311", "Pt -2.698 5.725 46.494", "Pt -1.103 7.622 47.716", "Pt -0.153 2.146 39.143", "Pt 1.427 4.042 40.354", "Pt -0.181 0.750 41.570", "Pt 1.392 2.646 42.819", "Pt -3.399 9.729 44.034", "Pt -5.035 6.437 45.301", "Pt -3.494 8.317 46.494", "Pt -5.081 5.030 47.716", "Pt -0.971 4.739 39.191", "Pt 0.611 6.631 40.400", "Pt -0.986 3.344 41.605", "Pt 0.599 5.235 42.832", "Pt -1.003 1.950 44.030", "Pt 0.542 3.844 45.295", "Pt 2.076 5.725 46.494", "Pt 0.489 2.438 47.716", "Pt -1.763 7.332 39.171", "Pt -3.375 4.039 40.407", "Pt -1.790 5.935 41.630", "Pt -0.208 7.826 42.860", "Pt -1.810 4.541 44.050", "Pt -0.257 6.434 45.304", "Pt -1.902 3.133 46.494", "Pt -0.307 5.030 47.716"]}, "notes_on_the_results": {"warnings": ["At the interface, the lowest site is a distorted one only at the higher density, and the lower density's values take an undistorted one.", "In r²SCAN a site about halfway to the interior of GaN differs from the like site there by −0.17 eV, so that reference depends on its depth or its neighbours."]}, "run_times": ["r²SCAN relaxation in our DFT code, 20 runs (166 atoms): 511 to 1,183 s each on 16 vCPUs (AMD EPYC).", "search of the dopant's sites with the learned potential PET-MAD (166 atoms): 378 s on 16 vCPUs (AMD EPYC).", "r²SCAN single point in our DFT code, 19 runs (166 atoms): 95 to 1,505 s each on 16 vCPUs (AMD EPYC).", "run in our DFT code that needed a larger machine, 2 runs (166 atoms): 1,090 to 1,369 s each on 16 vCPUs (AMD EPYC).", "r²SCAN single point in our DFT code, 2 runs (166 atoms): 537 to 786 s each on 32 vCPUs (AMD EPYC).", "HSE06 single point in our DFT code, 5 runs (166 atoms): 607 to 1,030 s each on 60 vCPUs (Intel Xeon).", "HSE06 single point in our DFT code, 5 runs (166 atoms): 207 to 353 s each on 32 vCPUs (AMD EPYC).", "run in our DFT code that needed a larger machine, 2 runs (166 atoms): 520 to 654 s each on 60 vCPUs (Intel Xeon).", "r²SCAN relaxation in our DFT code, 5 runs (498 atoms): 1,087 to 1,664 s each on 60 vCPUs (Intel Xeon).", "r²SCAN single point in our DFT code, 3 runs (498 atoms): 662 to 1,588 s each on 60 vCPUs (AMD EPYC, Intel Xeon).", "r²SCAN relaxation in our DFT code, with no result as it passed its time limit: 14,404 s on 60 vCPUs (Intel Xeon).", "r²SCAN band edges of a bulk crystal in our DFT code, 2 runs (4 atoms): 7 to 9 s each on 16 vCPUs (AMD EPYC).", "HSE06 band edges of a bulk crystal in our DFT code (4 atoms): 11 s on 16 vCPUs (AMD EPYC)."]}